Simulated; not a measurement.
{"property": "capture of carriers at a defect's level", "host": "wurtzite ZnO", "formula": "ZnO", "space_group": "P6_3mc", "defect": "Li on a site of Zn next to S on a site of O", "symbol": "Li_Zn–S_O", "level": "(0/-1)", "series": ["Capture at the levels of Li_Zn–S_O in wurtzite ZnO", "Capture at the (0/-1) level of Li_Zn in wurtzite ZnO, alone and with a neighbouring defect", "Capture at the (0/-1) level of S_O in wurtzite ZnO, alone and with a neighbouring defect"], "method": "Every value is calculated by DFT, and not measured, in our plane-wave PAW DFT code. Each is under its method's name: the screened hybrid HSE06; DD-r²SCAN, which is r²SCAN with a share of 1/ε∞ = 0.229 of unscreened exact exchange; the middle-range hybrid HISS; or plain r²SCAN, whose gap is too narrow. The cell has 140 sites, on r²SCAN's lattice, with one mean-value k-point and smooth cutoffs centred on 510 eV (HSE06 and HISS) and 540 eV (DD-r²SCAN and r²SCAN). Each charge's start came from a search of many sites, shapes and spins in r²SCAN and HSE06, on an earlier build. HSE06 relaxed those starts. To find two states that a downhill path joins, one charge's structure is then given the other charge and relaxed. Each method relaxed both states at those spins, and followed each along the line through the minima, with closed shells kept unpolarised. Lower electronic states were searched for at both minima's structures, and not at the other points. The points take a looser SCF tolerance than the default, which moved a test's energy by under 0.2 meV. Where the carrier leaves its orbital on the defect, the difference of the two curves is extended as a straight line. Levels have Kumagai and Oba's correction (Phys. Rev. B 89, 195205), and count from that method's own band edges. The ions beyond the cell are added, as a second vibration that a point charge displaces, to the relaxation energies, Huang–Rhys factors, light, barriers and cross-sections. Cross-sections follow Alkauskas, Yan and Van de Walle (Phys. Rev. B 90, 075202), on each method's anharmonic curves. All take HSE06's electron–phonon coupling with the bands within 26 meV of the edge, uncorrected for the cell's charge, and a point charge's Sommerfeld factor at HSE06's harmonic mean mass. That analysis is by our own code. There is no spin–orbit coupling, dispersion term, vibrational entropy or narrowing of the gap by vibrations.", "lab_check": {"result": "This kind missed most of the marks that were set before it was compared with measurements. Only its levels passed. The figures are HSE06's, mostly for Si, Ge and GaN, and no gate oxide or silicon nitride was checked.", "levels": "Passed in HSE06 and DD-r²SCAN, and missed in the other two. 55 of 57 were found, and missed by 0.13 eV on average (10% of the gap), and by up to 0.67. DD-r²SCAN's missed by 0.13, HISS's by 0.18 and r²SCAN's by 0.28. Differences within a host missed by 0.14 eV, which is 90% of their mean size, though those over 0.2 eV had the right sign in 93% of pairs. The only three in oxides (Ga₂O₃ and ZnO) were all about 0.4 eV too shallow (34 to 71% of their depth). HSE06's gaps of GaN and AlN are 8% too narrow, and the other hybrids' 5 to 16% too wide. Oxides' gaps may be further off.", "relaxation_energies": "Missed. 20 were too large by 0.17 eV on average (53% of the measured mean), as an offset and not a factor, and the other hybrids' were larger still. In GaN about 0.07 eV of that comes from how the measured ones are defined. Changes within a host were good to 28%, and those over 0.1 eV had the right sign in 96% of pairs. Ten phonon energies were 37% too low, largely as they leave out the ions beyond the cell.", "light": "Missed. All 16 energies were too low, by 0.45 eV on average (17%; DD-r²SCAN's missed by 12% and HISS's by 11%) and by up to 1.3 in ZnO, though changes over 0.2 eV within a host all had the right sign. Ten widths in GaN were within 11% on average, but their order was unreliable.", "cross_sections": "Missed badly. 30 of 44 got a value. The 16 that release under three times their relaxation energy were off by a median factor of 10, and by up to 10⁵. The other 14 were off by a median factor of about 6,000, and by up to 10¹⁰ or more, nearly all too low, as were all 7 at attractive centres.", "barriers": "Missed. The cross-sections' own had a value for only 11, which missed by 0.02 eV on average, or as much as their size. Of the 16 classical barriers on the curves, 8 were under 0.1 eV, and the rest were 0.12 to 2.3 eV. So a high barrier or a small cross-section here doesn't show that the real capture is slow."}, "known_error": "A random sample, of 69 levels of 25 defects, was repeated in HSE06 in a cell about twice as large, at one k-point. In gaps over 2 eV the levels moved by 0.3% of the gap on average, the relaxation energies by 1.5% of their mean and the barriers by 5% of theirs. In narrower gaps those were 1.3%, 7% and 27%, the last mostly in a few cases. Cross-sections typically moved under twofold, but at worst by over 10⁵ (in Ge). By the later, fuller set of those repeats, about one in nine distances between the minima, and one in seven Huang–Rhys factors, moved by 10% or more. Searching 26 crossings in all coordinates changed their barriers by about 20% of their mean, and lowered 5 by over 0.1 eV. In a small cell, VASP's HSE06 repeated 172 sums of the two relaxation energies to 0.3% of their mean in the wider gaps, and to 0.5% in the narrower. In one more it ended in another electronic state, and was 55% higher. A barrier that rests on an extended curve is rough. Searching 61 defects again, with three times the random moves, found a lower state at 7 of their 183 stable charges (4%).", "definitions": "Q is the mass-weighted distance along the straight line from the higher charge's minimum (x = 0) to the lower's (x = 1). A charge's relaxation energy is its energy at the other's structure above its own minimum. Its phonon energy is from the cell's curvature along Q about that minimum, and its Huang–Rhys factor counts the phonons in its relaxation. A barrier on the curves is the least classical energy at which the two states meet, with the carrier at its band's edge. Tunnelling or a crossing off the line can make a real activation energy far lower, and a repulsive centre's field adds to it. Marcus's is (released − λ)²/4λ, for the mean relaxation energy λ, where the two are within twofold. A capture is inverted if it releases more than the final charge's relaxation energy. Light's energies are vertical ones, between the level and that band's edge. They're given where they lie in the gap and both charges keep the carrier on the defect, and don't show that it glows. A width is at half height, for a Gaussian. It takes one vibration along the line for all those in the cell, and so is narrower than they would give wherever soft and stiff ones both take part. A cross-section is for direct capture by many phonons alone, into one final structure, and is the coefficient over √(3kT/m), with the density-of-states mass. It leaves out capture through excited or hydrogen-like states, other vibrations, Auger capture and light, so a real one can be far larger. The carrier is taken to be in its band, though many oxides trap holes by themselves. A host's atom between the sites, with an empty site beside it, has sometimes just swung aside by about 1 Å, with its bonds whole. A small v is a vacancy.", "notes_with_values_in_HSE06_unless_they_name_another_method": ["Some of these results are doubtful; see the notes after them."], "band_gap_eV": {"HSE06": 2.54, "DD-r²SCAN": 3.35, "HISS": 3.46, "r²SCAN": 1.26}, "level_above_valence_band_eV": {"HSE06": 0.74, "DD-r²SCAN": 1.15, "HISS": 1.17, "r²SCAN": 0.22}, "distance_between_the_minima_u½Å": {"HSE06": 2.1, "DD-r²SCAN": 2.33, "HISS": 2.48, "r²SCAN": 0.82}, "longest_move_of_an_atom_Å": {"HSE06": 0.12, "DD-r²SCAN": 0.14, "HISS": 0.16, "r²SCAN": 0.05}, "part_of_each_relaxation_energy_from_ions_beyond_the_cell_eV": 0.21, "states": [{"charge": 0, "net_spin_μB": 1, "structure_in_HSE06": "One Li lies 0.56 Å from a 4-fold site of Zn, with 3 O at 1.87 to 1.88 Å and 1 S at 2.44 Å. One S lies on a 4-fold site of O, with 3 Zn at 2.28 to 2.30 Å and 1 Li at 2.44 Å. Those two atoms are 2.44 Å apart.", "relaxation_is_a_rough_one_from_an_extended_curve_in": "r²SCAN", "relaxation_energy_eV": {"HSE06": 0.5, "DD-r²SCAN": 0.59, "HISS": 0.72, "r²SCAN": 0.25}, "phonon_energy_meV": {"HSE06": 25, "DD-r²SCAN": 25, "HISS": 26, "r²SCAN": 21}, "Huang_Rhys_factor": {"HSE06": 15.0, "DD-r²SCAN": 18.0, "HISS": 22.0, "r²SCAN": 4.8}}, {"charge": -1, "net_spin_μB": 0, "structure_in_HSE06": "One Li lies 0.44 Å from a 4-fold site of Zn, with 3 O at 1.93 to 1.94 Å and 1 S at 2.26 Å. One S lies on a 4-fold site of O, with 3 Zn at 2.22 to 2.23 Å and 1 Li at 2.26 Å. Those two atoms are 2.26 Å apart.", "relaxation_energy_eV": {"HSE06": 0.64, "DD-r²SCAN": 0.72, "HISS": 0.82, "r²SCAN": 0.27}, "phonon_energy_meV": {"HSE06": 29, "DD-r²SCAN": 29, "HISS": 30, "r²SCAN": 28}, "Huang_Rhys_factor": {"HSE06": 18.0, "DD-r²SCAN": 21.0, "HISS": 24.0, "r²SCAN": 5.2}}], "electron_capture": {"reaction": "Li_Zn–S_O(0) + e⁻ → Li_Zn–S_O(-1)", "centre": "neutral", "energy_released_eV": {"HSE06": 1.8, "DD-r²SCAN": 2.2, "HISS": 2.29, "r²SCAN": 1.04}, "barrier_rests_on_an_extended_curve_in": "r²SCAN", "Marcus's_barrier_eV": {"HSE06": 0.67, "DD-r²SCAN": 0.9, "HISS": 0.75, "r²SCAN": 0.59}, "emitted_light_eV": {"HSE06": 1.16, "DD-r²SCAN": 1.47, "HISS": 1.46, "r²SCAN": 0.77}, "its_width_at_0_K_eV": {"HSE06": 0.39, "DD-r²SCAN": 0.41, "HISS": 0.42, "r²SCAN": 0.31}, "absorbed_light_that_frees_the_carrier_eV": {"HSE06": 2.3, "DD-r²SCAN": 2.79, "HISS": 3.0}, "direct_multiphonon_cross_section_at_300_K_cm²": {"HSE06": 2.8e-21, "DD-r²SCAN": 2.2e-23, "HISS": 6e-23, "r²SCAN": 2.4e-20}, "its_range_among_the_hybrids_in_decades": 2.1, "in_HSE06": {"coupling_eV_per_u½Å": 0.0046, "coupling_taken_at": "Li_Zn–S_O(-1)", "Sommerfeld_factor_at_300_K": 1.0, "coefficient_at_300_K_cm³_per_s": 6.5e-14, "cross_section_cm²": {"150 K": 2.1e-22, "450 K": 2.4e-20}, "its_activation_energy_near_300_K_eV": 0.13}}, "hole_capture": {"reaction": "Li_Zn–S_O(-1) + h⁺ → Li_Zn–S_O(0)", "centre": "attractive", "energy_released_eV": {"HSE06": 0.74, "DD-r²SCAN": 1.15, "HISS": 1.17, "r²SCAN": 0.22}, "barrier_rests_on_an_extended_curve_in": "HSE06, DD-r²SCAN, HISS and r²SCAN", "barrier_on_the_curves_eV": {"HSE06": 0.04, "HISS": 0.09, "r²SCAN": 0.0}, "Marcus's_barrier_eV": {"HSE06": 0.01, "DD-r²SCAN": 0.09, "HISS": 0.05, "r²SCAN": 0.0}, "emitted_light_eV": {"HSE06": 0.24, "DD-r²SCAN": 0.56, "HISS": 0.46}, "its_width_at_0_K_eV": {"DD-r²SCAN": 0.34}, "absorbed_light_that_frees_the_carrier_eV": {"HSE06": 1.38, "DD-r²SCAN": 1.88, "HISS": 2.0, "r²SCAN": 0.49}, "doubts_on_the_cross_section": "A value over 2.5e-14 cm² passes what s-wave scattering allows at 300 K, so it only shows that the capture is very fast.", "direct_multiphonon_cross_section_at_300_K_cm²": {"HSE06": 2.8e-13, "DD-r²SCAN": 1.3e-14, "HISS": 9.3e-14, "r²SCAN": 1.5e-13}, "its_range_among_the_hybrids_in_decades": 1.3, "in_HSE06": {"coupling_eV_per_u½Å": 0.049, "coupling_taken_at": "Li_Zn–S_O(0)", "Sommerfeld_factor_at_300_K": 15.0, "coefficient_at_300_K_cm³_per_s": 2.5e-06, "cross_section_cm²": {"150 K": 4.6e-13, "450 K": 2.2e-13}, "its_activation_energy_near_300_K_eV": -0.02}}, "agreement_between_methods": {"the_level_lies": {"in the gap's lower half": "HSE06, DD-r²SCAN, HISS and r²SCAN"}, "the_lower_barrier_on_the_curves_is": {"the hole's": "HSE06, DD-r²SCAN, HISS and r²SCAN"}, "the_electron's_capture_is": {"inverted": "HSE06, DD-r²SCAN, HISS and r²SCAN"}, "the_hole's_capture_is": {"inverted": "HSE06, DD-r²SCAN and HISS", "not inverted": "r²SCAN"}, "range_of_λ_among_the_hybrids_as_percent_of_its_mean": 30}, "atoms_in_HSE06": {"orbital_that_takes_the_carrier": "By Löwdin's projections at x = 0.5 and one k-point, which can make like atoms differ, it has 53% on S1 (mostly p), 6% on O3 (mostly p) and 6% on O2 (mostly p), and 5% on the half of the atoms that is furthest from the defect.", "bonds_and_near_distances_that_change_most_Å_from_0_to_-1": ["Li1–S1 2.438 → 2.261", "Zn3–S1 2.302 → 2.233", "Zn2–S1 2.283 → 2.223", "Zn1–S1 2.280 → 2.223", "O1–Li1 1.871 → 1.927", "O3–Li1 1.881 → 1.936"], "columns": "atom | place at x = 0, in Å from the defect's middle | move to x = 1, in Å | moments at x = 0 and 1, in μB | Bader charges likewise", "nearest_atoms": ["Li1 | 0.00 -1.15 0.40 | -0.01 0.12 -0.02 | 0.02 0.00 | 0.88 0.88", "S1 | 0.00 1.15 -0.40 | 0.00 -0.05 0.04 | 0.58 0.00 | -0.66 -1.06", "O1 | 1.63 -1.60 -0.41 | 0.02 -0.05 0.01 | 0.04 0.00 | -1.33 -1.34", "O2 | -1.63 -1.59 -0.41 | -0.03 -0.06 0.01 | 0.05 0.00 | -1.33 -1.34", "O3 | 0.00 -0.63 2.21 | 0.00 -0.05 0.08 | 0.06 0.00 | -1.32 -1.35", "Zn1 | -1.85 2.27 0.34 | 0.07 0.00 -0.04 | 0.02 0.00 | 1.23 1.20", "Zn2 | 1.84 2.27 0.34 | -0.07 0.00 -0.05 | 0.03 0.00 | 1.23 1.20", "Zn3 | -0.01 1.19 -2.71 | 0.00 0.05 0.11 | 0.03 0.00 | 1.24 1.21"]}, "curves_in_HSE06": {"columns": "x | Q in u½Å | the cell's energy in eV above its own minimum, of Li_Zn–S_O(0) | of Li_Zn–S_O(-1). Brackets mark a point that the curve leaves out, as one charge's electrons are changing their state there or before it, and a dash one that wasn't obtained.", "points": ["-2.80 | -5.90 | 2.595 | 5.262", "-2.05 | -4.32 | 1.397 | 3.568", "-1.34 | -2.83 | 0.601 | 2.193", "-0.66 | -1.40 | 0.146 | 1.144", "0.00 | 0.00 | 0.000 | 0.428", "0.25 | 0.53 | 0.020 | 0.244", "0.50 | 1.05 | 0.077 | 0.110", "0.75 | 1.58 | 0.170 | 0.028", "1.00 | 2.10 | 0.292 | 0.000", "1.56 | 3.29 | (0.637) | 0.147", "2.13 | 4.49 | (1.142) | 0.612", "2.70 | 5.67 | – | 1.414", "3.27 | 6.88 | – | 2.618"]}, "host_crystal": {"primitive_cell_Å": ["3.2354 0.0000 0.0000", "-1.6177 2.8020 0.0000", "0.0000 0.0000 5.2115"], "supercell_matrix": [[2, 4, -1], [1, -3, -1], [-4, -3, -1]], "nearest_image_Å": 12.4, "means_over_directions_in_r²SCAN": {"optical_permittivity": 4.36, "static_permittivity": 9.08, "mean_longitudinal_optical_phonon_meV": 70}, "masses_of_one_band_and_valley_in_HSE06": {"electron": {"density_of_states": 0.25, "harmonic_mean": 0.25}, "hole": {"density_of_states": 1.7, "harmonic_mean": 0.7}}}, "notes_on_the_results": {"notes_with_values_in_HSE06_unless_they_name_another_method": ["Li_Zn–S_O(0) is never the lowest charge (a negative U), by at least 0.21 eV: +1 and -1 are equal at 0.95 eV from the valence band's edge."]}, "run_times": ["HSE06 relaxation and search for lower electronic states in our DFT code, 3 runs (140 atoms): 19 to 36 s each on one H100.", "HSE06 in our DFT code: both charges' relaxations, the points of both curves, and the searches for lower electronic states (140 atoms): 177 s on one H100.", "HSE06 relaxation of the perfect supercell, and band edges in the primitive cell, in our DFT code (140 atoms): 13 s on one H200.", "HSE06 electron–phonon couplings with the band edges in our DFT code (140 atoms): 115 s on one H100.", "DD-r²SCAN in our DFT code: both charges' relaxations, the points of both curves, and the searches for lower electronic states (140 atoms): 228 s on one H100.", "DD-r²SCAN relaxation of the perfect supercell, and band edges in the primitive cell, in our DFT code (140 atoms): 17 s on one H200.", "HISS in our DFT code: both charges' relaxations, the points of both curves, and the searches for lower electronic states (140 atoms): 244 s on one H100.", "HISS relaxation of the perfect supercell, and band edges in the primitive cell, in our DFT code (140 atoms): 26 s on one H200.", "r²SCAN in our DFT code: both charges' relaxations, the points of both curves, and the searches for lower electronic states (140 atoms): 530 s on 32 vCPUs (Intel Xeon 6975P-C).", "r²SCAN relaxation of the perfect supercell, and band edges in the primitive cell, in our DFT code (140 atoms): 12 s on 32 vCPUs (AMD EPYC)."]}